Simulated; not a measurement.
{"subject": "A step of wet etching: the Si–N bond of Si(NH₂)₂F–NHSiH₃, attacked in water by water, with 1 further water molecule", "context": "The cluster is a free molecule that stands for one site of silicon nitride, with no lattice to hold it. The etchant is met in rinses and every aqueous bath. Clusters and etchants are crossed systematically, so this needn't be a workable etch, and one step's rate isn't a film's etch rate.", "cluster_smiles": "N[Si:1](N)(F)[NH:2][SiH3]", "etchant_smiles": "[OH2:3]", "numbered_atoms": "1 is the centre, 2 leaves it, and 3 or an atom like it attacks. Protons on N, O, S and halogens are free to move, so the names are of the starting forms.", "total_charge": 0, "method": {"search": "A learned potential (OrbMol-v2), with a correction for the solvent that we fitted to DFT, searched at random for the complexes, intermediates and saddles, with protons passing directly or by way of the other molecules. It kept only paths on which the named etchant breaks the named bond, though a water may bind the centre too, and which leave the cluster's other bonds whole. So an attack by another of the molecules, on another bond or on a capping group may be faster. Most of that search ran on a quicker network that we taught to copy the potential, which then refined the lowest. All structures are closed shells, so no path by way of radicals, or of the solid's own electrons and holes, was searched.", "structures_and_vibrations": "B3LYP-D4 in PySCF, in a C-PCM continuum of water with SMD's radii (but at least 2 Å for metals), then converged the lowest candidates, followed each saddle downhill to both its ends by relaxations in short steps, and gave the vibrations, by differences of its forces. Its basis is def2-SVP on H to F, and def2-TZVP on heavier atoms without the main groups' f functions, with diffuse functions on N, chalcogens and halogens. Every structure, vibration and energy here is from DFT or beyond. ", "energies": "Final energies are single points by PySCF, in the def2-TZVPD basis with density fitting, in SMD's continuum of water at 25 °C, with SMD18's radii for Br and I and at least 2 Å for each metal. Elements past Kr have def2's scalar-relativistic core potentials, and there is no other relativity, no spin–orbit coupling and no counterpoise correction. The second continuum is C-PCM, with 1.2 times the van der Waals radii (1.32 Å for H, and at least 2.4 Å for metals) and no surface tensions. The values in a vacuum are on the same structures. There most ions with two or more negative charges don't bind their last electrons, which only the basis holds in. CCSD(T) is a composite estimate of its basis limit in a vacuum, with ωB97M-V's solvation energy added: Hartree–Fock in quadruple zeta, MP2's correlation extrapolated from triple and quadruple zeta (both by PySCF), and Psi4's DLPNO-CCSD(T) less its local MP2 in triple zeta, with its normal cut-offs, but for a tight one on pairs and looser ones on triples. The bases are jun-cc-pV(n+d)Z for H, B to F and Al to Cl, cc-pwCVnZ for the d block, and aug-cc-pwCVnZ less its highest diffuse shell for the heavier p block, with core potentials from Cu on. The d block's outer cores and the heavier p block's d shells are correlated, and other cores are frozen. On 14 small reactions of ours, the local approximation was 0.014 eV (0.6% of their mean size) from canonical CCSD(T) on average, and at most 0.04 eV (3%), and bound every complex a little too weakly.", "charges_and_bond_orders": "Charges, Wiberg's bond orders (both in intrinsic atomic orbitals) and frontier levels are ωB97M-V's in SMD. Atoms are numbered by their lines in that point's own structure, and angles are in degrees.", "free_energies": "A free energy adds to each method's energy the zero-point and thermal terms of a rigid rotor and harmonic oscillator, with Grimme's free-rotor entropy for soft modes, at 1 mol/L. Each state is the lowest arrangement that was found for it, with no symmetry number or entropy of conformers, so values are for one bond. Changes of conformer and of hydrogen bonds, the moves of protons away from an intermediate's centre or within the reactants' and products' complexes, and a metal's uptake of water are all taken to be fast.", "barriers_and_rates": "The barrier is the largest rise in free energy along the path, from the separate reactants, their complex, or any intermediate that is reached before that rise's top. B3LYP-D4, with estimated thermal terms, judges which minima off the path are so reached. But where such a minimum seemed deep enough to raise the barrier, and its way in lay within about 30 kJ/mol of that top, ωB97M-V at 25 °C settles it for all methods. Every method's barrier is along the path that is lowest by ωB97M-V, which needn't be its own lowest. Rates are Eyring's, with no tunnelling or recrossing. The continuum is that of pure water at 25 °C at every temperature, which is a rough stand-in for a hot or concentrated bath, and its own entropy is counted in the energy. Bringing molecules together costs a gas's entropy here, so a barrier from the separate reactants probably grows too fast with temperature, by roughly 15 kJ/mol in 100 K, and these rates give no reliable activation energy."}, "known_errors": "These calculations missed their check against measurements, in every method. On 31 measured rates of molecules in water, ωB97M-V's barriers are 13 kJ/mol (17%) off on average, which is over a hundredfold in rate. It orders 49 of 53 clearly different pairs of molecules' rates rightly, but its differences are about as far off as the measured ones are large. Against 19 etch rates of Si, Ge and their compounds, each taken as one site's barrier, it's 27 kJ/mol (30%) off, and orders only 16 of 21 clear pairs rightly, so it doesn't predict selectivities. Its 22 activation energies are 30 kJ/mol (51%) too low on average. No molecule tested an oxidation, fluoride's attack on Si, or any bond of Si or Ge but Si–O, and nothing tested HfO₂, ZrO₂, a low-k film or any III–V compound but AlN. For Si–N bonds, ωB97M-V's barriers are 38 kJ/mol (40%) too low on average against six etch rates of silicon nitride, and they wrongly make it faster than silica in dilute HF. In our own tests, three new searches in place of the one, with an earlier and less thorough way of following them up, moved 102 barriers by 4 kJ/mol (6%) on average, 13 of them by over 10, and by at most 26. Converging and vibrating the structures again in a triple-zeta basis on every atom moved 21 smaller cases' barriers by 1.2 kJ/mol (1.4%) on average, and by at most 4. The forces leave out the grid's response. Adding it, on a finer grid, moved 34 structures' free energies by 0.3 kJ/mol on average (0.4% of a typical barrier), and by at most 3.", "separate_reactants": {"about": "The zero of every level is the cluster alone at 1 mol/L, and the etchant together with its waters at 27.7 mol/L, which is pure water's 55.3 shared among such clusters, each in the continuum.", "cluster": {"centre": "Si2", "centre's_charge": 1.85, "centre's_neighbours": [{"atoms": "Si2–N5", "group": "NH(Si), which leaves", "length_ang": 1.715, "bond_order": 0.76, "charge": -1.21, "hydrogen_bonds_accepted": 0}, {"atoms": "Si2–N1", "group": "NH₂", "length_ang": 1.704, "bond_order": 0.82, "charge": -1.06, "hydrogen_bonds_accepted": 0, "angle_from_the_leaving_atom": 121}, {"atoms": "Si2–N3", "group": "NH₂", "length_ang": 1.691, "bond_order": 0.86, "charge": -1.05, "hydrogen_bonds_accepted": 0, "angle_from_the_leaving_atom": 106}, {"atoms": "Si2–F4", "group": "F", "length_ang": 1.635, "bond_order": 0.59, "charge": -0.6, "hydrogen_bonds_accepted": 0, "angle_from_the_leaving_atom": 104}], "highest_filled_eV": -9.524, "lowest_empty_eV": 0.815}, "etchant_with_its_waters": {"molecules": "2 H₂O", "highest_filled_eV": -11.431}}, "mechanism": "associative: the centre takes a new group, and the bond breaks afterwards", "lowest_path_found": [{"point": "the reactants' complex", "molecules": "Si₂H₈N₃F + 2 H₂O", "free_energy_at_25_C_kJ_per_mol": {"ωB97M-V": 18.2, "PBE0-D3(BJ)": 12.1, "r²SCAN-D4": 12.5, "LC-ωPBE-D3(BJ)": 18.2, "CCSD(T)": 20.3, "ωB97M-V in C-PCM": 21.0}, "energy_without_thermal_terms_by_ωB97M-V_kJ_per_mol": -29.2, "centre": "Si2", "centre's_charge": 1.86, "centre's_neighbours": [{"atoms": "Si2–N5", "group": "NH(Si), which leaves", "length_ang": 1.702, "bond_order": 0.81, "charge": -1.2, "hydrogen_bonds_accepted": 0}, {"atoms": "Si2–N1", "group": "NH₂", "length_ang": 1.715, "bond_order": 0.8, "charge": -1.02, "hydrogen_bonds_accepted": 1, "angle_from_the_leaving_atom": 113}, {"atoms": "Si2–N3", "group": "NH₂", "length_ang": 1.708, "bond_order": 0.81, "charge": -1.03, "hydrogen_bonds_accepted": 1, "angle_from_the_leaving_atom": 113}, {"atoms": "Si2–F4", "group": "F", "length_ang": 1.635, "bond_order": 0.59, "charge": -0.59, "hydrogen_bonds_accepted": 0, "angle_from_the_leaving_atom": 102}]}, {"point": "saddle 1", "what": "Between the two ends of its descents, Si2–O8 forms, H17 moves from O7 to N1 and H20 moves from O8 to O7.", "unstable_mode_per_cm": "1090i", "that_mode_mostly_changes": ["O7–H17", "N1–H17"], "free_energy_at_25_C_kJ_per_mol": {"ωB97M-V": 74.1, "PBE0-D3(BJ)": 63.8, "r²SCAN-D4": 55.2, "LC-ωPBE-D3(BJ)": 68.7, "CCSD(T)": 84.1, "ωB97M-V in C-PCM": 73.8}, "energy_without_thermal_terms_by_ωB97M-V_kJ_per_mol": 25.3, "centre": "Si2", "centre's_charge": 1.82, "centre's_neighbours": [{"atoms": "Si2–N5", "group": "NH(Si), which leaves", "length_ang": 1.724, "bond_order": 0.78, "charge": -1.19, "hydrogen_bonds_accepted": 0}, {"atoms": "Si2–N1", "group": "NH₃", "length_ang": 1.817, "bond_order": 0.6, "charge": -0.9, "hydrogen_bonds_accepted": 0, "angle_from_the_leaving_atom": 113}, {"atoms": "Si2–N3", "group": "NH₂", "length_ang": 1.705, "bond_order": 0.85, "charge": -1.04, "hydrogen_bonds_accepted": 0, "angle_from_the_leaving_atom": 129}, {"atoms": "Si2–F4", "group": "F", "length_ang": 1.697, "bond_order": 0.51, "charge": -0.65, "hydrogen_bonds_accepted": 0, "angle_from_the_leaving_atom": 94}, {"atoms": "Si2–O8", "group": "OH₂", "length_ang": 2.015, "bond_order": 0.33, "charge": -0.73, "hydrogen_bonds_accepted": 0, "angle_from_the_leaving_atom": 85}], "other_changing_bonds": [{"atoms": "N1–H17", "length_ang": 1.274, "bond_order": 0.45}, {"atoms": "O7–H17", "length_ang": 1.24, "bond_order": 0.41}, {"atoms": "O7–H20", "length_ang": 1.442, "bond_order": 0.25}, {"atoms": "O8–H20", "length_ang": 1.06, "bond_order": 0.59}]}, {"point": "intermediate 1", "what": "an adduct", "molecules": "Si₂H₁₀N₃OF + H₂O", "free_energy_at_25_C_kJ_per_mol": {"ωB97M-V": -27.6, "PBE0-D3(BJ)": -28.8, "r²SCAN-D4": -34.8, "LC-ωPBE-D3(BJ)": -30.0, "CCSD(T)": -24.4, "ωB97M-V in C-PCM": -23.2}, "energy_without_thermal_terms_by_ωB97M-V_kJ_per_mol": -88.4, "centre": "Si2", "centre's_charge": 1.82, "centre's_neighbours": [{"atoms": "Si2–N5", "group": "NH(Si), which leaves", "length_ang": 1.735, "bond_order": 0.75, "charge": -1.19, "hydrogen_bonds_accepted": 0}, {"atoms": "Si2–N1", "group": "NH₂", "length_ang": 1.746, "bond_order": 0.74, "charge": -1.02, "hydrogen_bonds_accepted": 1, "angle_from_the_leaving_atom": 120}, {"atoms": "Si2–N3", "group": "NH₃", "length_ang": 1.996, "bond_order": 0.41, "charge": -0.77, "hydrogen_bonds_accepted": 0, "angle_from_the_leaving_atom": 90}, {"atoms": "Si2–F4", "group": "F", "length_ang": 1.721, "bond_order": 0.48, "charge": -0.64, "hydrogen_bonds_accepted": 0, "angle_from_the_leaving_atom": 91}, {"atoms": "Si2–O8", "group": "OH", "length_ang": 1.682, "bond_order": 0.7, "charge": -0.92, "hydrogen_bonds_accepted": 0, "angle_from_the_leaving_atom": 119}]}, {"point": "saddle 2", "what": "Between the two ends of its descents, H19 moves from O8 to N5.", "unstable_mode_per_cm": "359i", "that_mode_mostly_changes": ["O8–H19", "N5–H19"], "free_energy_at_25_C_kJ_per_mol": {"ωB97M-V": 41.9, "PBE0-D3(BJ)": 32.6, "r²SCAN-D4": 21.7, "LC-ωPBE-D3(BJ)": 36.7, "CCSD(T)": 46.0, "ωB97M-V in C-PCM": 49.1}, "energy_without_thermal_terms_by_ωB97M-V_kJ_per_mol": -16.9, "note": "By ωB97M-V, with the thermal terms, it lies under a neighbouring minimum, and so is no barrier from that side.", "centre": "Si2", "centre's_charge": 1.82, "centre's_neighbours": [{"atoms": "Si2–N5", "group": "NH₂(Si), which leaves", "length_ang": 1.924, "bond_order": 0.5, "charge": -1.01, "hydrogen_bonds_accepted": 0}, {"atoms": "Si2–N1", "group": "NH₂", "length_ang": 1.706, "bond_order": 0.85, "charge": -1.04, "hydrogen_bonds_accepted": 0, "angle_from_the_leaving_atom": 93}, {"atoms": "Si2–N3", "group": "NH₃", "length_ang": 1.975, "bond_order": 0.43, "charge": -0.76, "hydrogen_bonds_accepted": 0, "angle_from_the_leaving_atom": 176}, {"atoms": "Si2–F4", "group": "F", "length_ang": 1.658, "bond_order": 0.54, "charge": -0.6, "hydrogen_bonds_accepted": 0, "angle_from_the_leaving_atom": 89}, {"atoms": "Si2–O7", "group": "OH", "length_ang": 1.65, "bond_order": 0.76, "charge": -0.96, "hydrogen_bonds_accepted": 0, "angle_from_the_leaving_atom": 94}], "other_changing_bonds": [{"atoms": "N5–H19", "length_ang": 1.165, "bond_order": 0.57}, {"atoms": "O8–H19", "length_ang": 1.396, "bond_order": 0.29}]}, {"point": "intermediate 2", "what": "an adduct", "molecules": "Si₂H₁₁N₃OF⁺ + OH⁻", "free_energy_at_25_C_kJ_per_mol": {"ωB97M-V": 43.4, "PBE0-D3(BJ)": 36.0, "r²SCAN-D4": 25.7, "LC-ωPBE-D3(BJ)": 38.9, "CCSD(T)": 48.3, "ωB97M-V in C-PCM": 53.6}, "energy_without_thermal_terms_by_ωB97M-V_kJ_per_mol": -18.3, "centre": "Si2", "centre's_charge": 1.82, "centre's_neighbours": [{"atoms": "Si2–N5", "group": "NH₂(Si), which leaves", "length_ang": 1.97, "bond_order": 0.46, "charge": -0.96, "hydrogen_bonds_accepted": 0}, {"atoms": "Si2–N1", "group": "NH₃", "length_ang": 1.964, "bond_order": 0.44, "charge": -0.76, "hydrogen_bonds_accepted": 0, "angle_from_the_leaving_atom": 175}, {"atoms": "Si2–N3", "group": "NH₂", "length_ang": 1.705, "bond_order": 0.84, "charge": -1.05, "hydrogen_bonds_accepted": 0, "angle_from_the_leaving_atom": 92}, {"atoms": "Si2–F4", "group": "F", "length_ang": 1.657, "bond_order": 0.54, "charge": -0.6, "hydrogen_bonds_accepted": 0, "angle_from_the_leaving_atom": 88}, {"atoms": "Si2–O7", "group": "OH", "length_ang": 1.634, "bond_order": 0.8, "charge": -0.99, "hydrogen_bonds_accepted": 0, "angle_from_the_leaving_atom": 93}]}, {"point": "saddle 3", "what": "Between the two ends of its descents, H17 moves from O7 to O8.", "unstable_mode_per_cm": "74i", "that_mode_mostly_changes": ["O8–H17"], "free_energy_at_25_C_kJ_per_mol": {"ωB97M-V": 42.4, "PBE0-D3(BJ)": 34.8, "r²SCAN-D4": 24.2, "LC-ωPBE-D3(BJ)": 37.7, "CCSD(T)": 47.6, "ωB97M-V in C-PCM": 52.4}, "energy_without_thermal_terms_by_ωB97M-V_kJ_per_mol": -18.0, "note": "By ωB97M-V, with the thermal terms, it lies under a neighbouring minimum, and so is no barrier from that side.", "centre": "Si2", "centre's_charge": 1.82, "centre's_neighbours": [{"atoms": "Si2–N5", "group": "NH₂(Si), which leaves", "length_ang": 1.979, "bond_order": 0.45, "charge": -0.96, "hydrogen_bonds_accepted": 0}, {"atoms": "Si2–N1", "group": "NH₂", "length_ang": 1.705, "bond_order": 0.84, "charge": -1.05, "hydrogen_bonds_accepted": 0, "angle_from_the_leaving_atom": 91}, {"atoms": "Si2–N3", "group": "NH₃", "length_ang": 1.966, "bond_order": 0.44, "charge": -0.76, "hydrogen_bonds_accepted": 0, "angle_from_the_leaving_atom": 175}, {"atoms": "Si2–F4", "group": "F", "length_ang": 1.657, "bond_order": 0.54, "charge": -0.6, "hydrogen_bonds_accepted": 0, "angle_from_the_leaving_atom": 88}, {"atoms": "Si2–O7", "group": "OH", "length_ang": 1.629, "bond_order": 0.82, "charge": -1.0, "hydrogen_bonds_accepted": 0, "angle_from_the_leaving_atom": 93}], "other_changing_bonds": [{"atoms": "O7–H17", "length_ang": 1.084, "bond_order": 0.56}, {"atoms": "O8–H17", "length_ang": 1.392, "bond_order": 0.29}]}, {"point": "intermediate 3", "what": "an adduct", "molecules": "Si₂H₁₀N₃OF + H₂O", "free_energy_at_25_C_kJ_per_mol": {"ωB97M-V": 23.1, "PBE0-D3(BJ)": 21.7, "r²SCAN-D4": 13.2, "LC-ωPBE-D3(BJ)": 21.5, "CCSD(T)": 27.2, "ωB97M-V in C-PCM": 34.9}, "energy_without_thermal_terms_by_ωB97M-V_kJ_per_mol": -36.9, "centre": "Si2", "centre's_charge": 1.8, "centre's_neighbours": [{"atoms": "Si2–N5", "group": "NH₂(Si), which leaves", "length_ang": 2.03, "bond_order": 0.38, "charge": -0.94, "hydrogen_bonds_accepted": 0}, {"atoms": "Si2–N1", "group": "NH₂", "length_ang": 1.718, "bond_order": 0.8, "charge": -1.06, "hydrogen_bonds_accepted": 0, "angle_from_the_leaving_atom": 89}, {"atoms": "Si2–N3", "group": "NH₃", "length_ang": 1.983, "bond_order": 0.42, "charge": -0.76, "hydrogen_bonds_accepted": 0, "angle_from_the_leaving_atom": 172}, {"atoms": "Si2–F4", "group": "F", "length_ang": 1.66, "bond_order": 0.55, "charge": -0.62, "hydrogen_bonds_accepted": 0, "angle_from_the_leaving_atom": 87}, {"atoms": "Si2–O7", "group": "O", "length_ang": 1.589, "bond_order": 0.95, "charge": -1.15, "hydrogen_bonds_accepted": 1, "angle_from_the_leaving_atom": 92}]}, {"point": "saddle 4", "what": "Between the two ends of its descents, Si2–N5 breaks.", "unstable_mode_per_cm": "115i", "that_mode_mostly_changes": ["Si2–N5"], "free_energy_at_25_C_kJ_per_mol": {"ωB97M-V": 31.8, "PBE0-D3(BJ)": 32.5, "r²SCAN-D4": 22.2, "LC-ωPBE-D3(BJ)": 35.2, "CCSD(T)": 37.7, "ωB97M-V in C-PCM": 41.1}, "energy_without_thermal_terms_by_ωB97M-V_kJ_per_mol": -21.4, "centre": "Si2", "centre's_charge": 1.83, "centre's_neighbours": [{"atoms": "Si2–N5", "group": "NH₂(Si), which leaves", "length_ang": 2.62, "bond_order": 0.14, "charge": -0.99, "hydrogen_bonds_accepted": 0}, {"atoms": "Si2–N1", "group": "NH₃", "length_ang": 1.901, "bond_order": 0.48, "charge": -0.77, "hydrogen_bonds_accepted": 0, "angle_from_the_leaving_atom": 171}, {"atoms": "Si2–N3", "group": "NH₂", "length_ang": 1.697, "bond_order": 0.83, "charge": -1.06, "hydrogen_bonds_accepted": 0, "angle_from_the_leaving_atom": 82}, {"atoms": "Si2–F4", "group": "F", "length_ang": 1.638, "bond_order": 0.57, "charge": -0.6, "hydrogen_bonds_accepted": 0, "angle_from_the_leaving_atom": 80}, {"atoms": "Si2–O7", "group": "O", "length_ang": 1.566, "bond_order": 1.07, "charge": -1.13, "hydrogen_bonds_accepted": 1, "angle_from_the_leaving_atom": 86}]}, {"point": "the products' complex", "molecules": "SiH₇N₂O₂F + SiH₅N", "free_energy_at_25_C_kJ_per_mol": {"ωB97M-V": -54.1, "PBE0-D3(BJ)": -51.7, "r²SCAN-D4": -62.8, "LC-ωPBE-D3(BJ)": -52.8, "CCSD(T)": -50.8, "ωB97M-V in C-PCM": -53.4}, "energy_without_thermal_terms_by_ωB97M-V_kJ_per_mol": -112.8, "centre": "Si2", "centre's_charge": 1.85, "centre's_neighbours": [{"atoms": "Si2–N5", "group": "NH₂(Si), which leaves", "length_ang": 3.914, "bond_order": 0, "charge": -1.01, "hydrogen_bonds_accepted": 1}, {"atoms": "Si2–N1", "group": "NH₂", "length_ang": 1.717, "bond_order": 0.8, "charge": -1.06, "hydrogen_bonds_accepted": 0}, {"atoms": "Si2–N3", "group": "NH₃", "length_ang": 1.991, "bond_order": 0.4, "charge": -0.77, "hydrogen_bonds_accepted": 0}, {"atoms": "Si2–F4", "group": "F", "length_ang": 1.715, "bond_order": 0.49, "charge": -0.65, "hydrogen_bonds_accepted": 0}, {"atoms": "Si2–O7", "group": "OH", "length_ang": 1.687, "bond_order": 0.68, "charge": -0.94, "hydrogen_bonds_accepted": 0}, {"atoms": "Si2–O8", "group": "OH", "length_ang": 1.667, "bond_order": 0.71, "charge": -0.95, "hydrogen_bonds_accepted": 0}]}], "barrier": {"at_25_C_kJ_per_mol": {"ωB97M-V": 74.1, "PBE0-D3(BJ)": 64.8, "r²SCAN-D4": 60.5, "LC-ωPBE-D3(BJ)": 68.9, "CCSD(T)": 84.1, "ωB97M-V in C-PCM": 76.8}, "range_over_the_methods_kJ_per_mol": 23.6, "that_range_as_percent_of_ωB97M-V's_barrier": 32, "by_ωB97M-V_it_runs": "from the separate reactants to saddle 1", "its_parts_by_ωB97M-V_kJ_per_mol": {"energy_in_a_vacuum": 11.0, "the_continuum": 14.3, "zero_point_energy": 4.9, "thermal_enthalpy": -7.6, "minus_T_times_entropy": 51.5}, "the_same_rise_by_the_structures'_B3LYP-D4_kJ_per_mol": 75.5}, "rates": [{"celsius": 25, "barrier_by_ωB97M-V_kJ_per_mol": 74.1, "log10_of_the_rate_per_second_in_pure_water": {"ωB97M-V": -0.2, "PBE0-D3(BJ)": 1.4, "r²SCAN-D4": 2.2, "LC-ωPBE-D3(BJ)": 0.7, "CCSD(T)": -1.9, "ωB97M-V in C-PCM": -0.7}}, {"celsius": 80, "barrier_by_ωB97M-V_kJ_per_mol": 83.4, "log10_of_the_rate_per_second_in_pure_water": {"ωB97M-V": 0.5, "PBE0-D3(BJ)": 2.0, "r²SCAN-D4": 3.3, "LC-ωPBE-D3(BJ)": 1.3, "CCSD(T)": -1.0, "ωB97M-V in C-PCM": 0.6}}, {"celsius": 160, "barrier_by_ωB97M-V_kJ_per_mol": 97.1, "log10_of_the_rate_per_second_in_pure_water": {"ωB97M-V": 1.2, "PBE0-D3(BJ)": 2.5, "r²SCAN-D4": 3.5, "LC-ωPBE-D3(BJ)": 1.9, "CCSD(T)": 0.0, "ωB97M-V in C-PCM": 1.3}}], "another_path": {"mechanism": "associative: the centre takes a new group, and the bond breaks afterwards", "points": ["the reactants' complex", "saddle 1", "intermediate 1", {"point": "saddle 5", "what": "Between the two ends of its descents, H17 moves from O7 to O8 and H19 moves from O8 to N5.", "unstable_mode_per_cm": "533i", "that_mode_mostly_changes": ["O8–H19", "N5–H19"], "free_energy_at_25_C_kJ_per_mol": {"ωB97M-V": 47.5, "PBE0-D3(BJ)": 38.2, "r²SCAN-D4": 27.7, "LC-ωPBE-D3(BJ)": 42.1, "CCSD(T)": 52.1, "ωB97M-V in C-PCM": 53.6}, "energy_without_thermal_terms_by_ωB97M-V_kJ_per_mol": -10.3, "centre": "Si2", "centre's_charge": 1.82, "centre's_neighbours": [{"atoms": "Si2–N5", "group": "NH₂(Si), which leaves", "length_ang": 1.922, "bond_order": 0.5, "charge": -1.01, "hydrogen_bonds_accepted": 0}, {"atoms": "Si2–N1", "group": "NH₂", "length_ang": 1.706, "bond_order": 0.84, "charge": -1.04, "hydrogen_bonds_accepted": 0, "angle_from_the_leaving_atom": 94}, {"atoms": "Si2–N3", "group": "NH₃", "length_ang": 1.983, "bond_order": 0.43, "charge": -0.76, "hydrogen_bonds_accepted": 0, "angle_from_the_leaving_atom": 176}, {"atoms": "Si2–F4", "group": "F", "length_ang": 1.652, "bond_order": 0.56, "charge": -0.61, "hydrogen_bonds_accepted": 0, "angle_from_the_leaving_atom": 89}, {"atoms": "Si2–O7", "group": "OH", "length_ang": 1.654, "bond_order": 0.75, "charge": -0.97, "hydrogen_bonds_accepted": 0, "angle_from_the_leaving_atom": 93}], "other_changing_bonds": [{"atoms": "N5–H19", "length_ang": 1.177, "bond_order": 0.56}, {"atoms": "O8–H17", "length_ang": 1.635, "bond_order": 0.16}, {"atoms": "O8–H19", "length_ang": 1.377, "bond_order": 0.3}]}, "intermediate 3", "saddle 4", "the products' complex"], "barrier_at_25_C_kJ_per_mol": {"ωB97M-V": 75.1, "PBE0-D3(BJ)": 67.0, "r²SCAN-D4": 62.5, "LC-ωPBE-D3(BJ)": 72.2, "CCSD(T)": 84.1, "ωB97M-V in C-PCM": 76.8}}, "net_reaction": {"about": "That bond's reaction with the neutral reagent, between separate molecules in the continuum with no explicit water, each at 1 mol/L but for water, which is pure. Against eight measured equilibria, ωB97M-V's net reactions are 28 kJ/mol (109%) too favourable for the four in which HF replaces a borate's OH, and 6 (47%) off on average for the rest.", "smiles": "N[Si](N)(F)N[SiH3] + O >> N[SiH3] + N[Si](N)(O)F", "free_energy_at_25_C_kJ_per_mol": {"ωB97M-V": -39.7, "PBE0-D3(BJ)": -36.4, "r²SCAN-D4": -41.8, "LC-ωPBE-D3(BJ)": -35.8, "CCSD(T)": -38.2, "ωB97M-V in C-PCM": -43.9}, "energy_without_thermal_terms_by_ωB97M-V_kJ_per_mol": -24.5}, "other_saddles_or_held_points": {"about": "These are the structures' own B3LYP-D4 energies, with no thermal terms, above the reactants' complex. None is on the paths above.", "list": [{"between": ["the products' complex", "an adduct"], "is_a_saddle": true, "energy_kJ_per_mol": 9.9, "changing_bonds_ang": ["Si–N 2.45"]}, {"between": ["intermediate 1", "an adduct"], "is_a_saddle": true, "energy_kJ_per_mol": 42.8, "changing_bonds_ang": ["N–H 1.18", "O–H 1.38"]}, {"between": ["the reactants' complex", "an adduct"], "is_a_saddle": true, "energy_kJ_per_mol": 47.0, "changing_bonds_ang": ["Si–O 2.37"]}, {"between": ["intermediate 1", "an adduct"], "is_a_saddle": true, "energy_kJ_per_mol": 77.2, "changing_bonds_ang": ["N–H 1.43", "O–H 1.10", "O–H 1.12", "O–H 1.36"]}, {"between": ["the reactants' complex", "an adduct"], "is_a_saddle": true, "energy_kJ_per_mol": 81.3, "changing_bonds_ang": ["Si–O 1.96", "N–H 1.24", "O–H 1.28", "O–H 1.37", "O–H 1.10"]}]}, "starts_in_the_search": 12246, "series": ["Si–NHSiH₃, with NH₂ or F on the centre, in which what changes is the number of F groups on the centre", "Si(NH₂)₂F–NHSiH₃ with each etchant"], "structures_ang": {"the separate cluster": ["N 1.978 -0.869 -0.623", "Si 0.960 0.347 0.002", "N 0.680 -0.005 1.632", "F 1.819 1.703 -0.305", "N -0.572 0.676 -0.695", "Si -2.114 -0.007 -0.296", "H 1.685 -1.843 -0.571", "H 2.507 -0.700 -1.476", "H 1.382 -0.459 2.212", "H -0.009 0.494 2.191", "H -0.570 1.290 -1.511", "H -3.070 0.368 -1.366", "H -2.635 0.493 1.004", "H -2.042 -1.488 -0.196"], "the reactants' complex": ["N 0.062 -1.786 0.126", "Si 0.347 -0.294 0.922", "N 1.880 0.255 0.406", "F 0.288 -0.485 2.545", "N -0.886 0.850 0.658", "Si -1.956 1.622 1.788", "O -0.398 -1.230 -2.650", "O 1.447 0.906 -2.433", "H 0.834 -2.453 0.085", "H -0.791 -2.286 0.381", "H 2.648 -0.415 0.352", "H 2.224 1.135 0.794", "H -1.012 1.139 -0.313", "H -2.864 2.494 1.007", "H -2.758 0.630 2.548", "H -1.218 2.448 2.778", "H -0.249 -1.482 -1.703", "H -0.067 -1.982 -3.164", "H 1.659 0.745 -1.486", "H 0.808 0.189 -2.640"], "saddle 1": ["N -0.626 1.615 -0.488", "Si -1.041 -0.065 0.065", "N -1.783 -1.069 -1.096", "F -2.520 0.396 0.755", "N -0.325 -0.487 1.575", "Si 1.274 -1.010 1.966", "O 1.392 1.430 -1.950", "O 0.730 -0.608 -0.729", "H -1.414 2.033 -0.990", "H -0.452 2.228 0.314", "H -2.790 -1.201 -1.106", "H -1.307 -1.590 -1.824", "H -0.944 -0.366 2.376", "H 1.299 -1.179 3.445", "H 1.646 -2.318 1.367", "H 2.334 -0.031 1.615", "H 0.400 1.662 -1.243", "H 2.153 1.870 -1.542", "H 0.807 -1.460 -1.185", "H 1.169 0.152 -1.323"], "intermediate 1": ["N -1.002 -1.499 -0.340", "Si -0.045 -0.512 0.737", "N -1.682 0.558 1.137", "F 1.368 -1.446 0.430", "N 0.738 0.916 0.138", "Si 2.329 1.005 -0.526", "O -1.037 -0.118 -2.815", "O -0.020 -0.840 2.386", "H -2.002 -1.602 -0.172", "H -1.005 -0.598 -1.943", "H -2.411 -0.011 1.579", "H -1.484 1.323 1.789", "H 0.228 1.797 0.138", "H 3.401 0.655 0.444", "H 2.520 0.147 -1.725", "H 2.545 2.417 -0.944", "H -0.446 0.639 -2.691", "H -2.103 0.980 0.304", "H 0.719 -1.405 2.655", "H -0.610 -2.407 -0.582"], "saddle 2": ["N 0.612 -0.030 1.870", "Si 0.657 0.297 0.197", "N 2.535 0.880 0.385", "F 1.238 -0.856 -0.843", "N -1.124 -0.375 -0.084", "Si -1.366 -2.060 -0.596", "O 0.352 1.742 -0.541", "O -1.917 1.381 -1.749", "H 1.370 0.174 2.515", "H -0.201 -0.405 2.350", "H 3.148 0.158 0.777", "H 2.927 1.136 -0.526", "H -1.688 -0.186 0.753", "H -1.022 -2.169 -2.028", "H -0.540 -2.982 0.215", "H -2.799 -2.390 -0.402", "H -0.536 1.782 -1.028", "H 2.628 1.708 0.983", "H -1.591 0.349 -0.867", "H -2.683 1.846 -1.382"], "intermediate 2": ["N -2.253 -1.399 -0.424", "Si -0.667 -0.338 0.044", "N -1.671 0.930 0.582", "F -0.266 -0.401 -1.562", "N 0.952 0.744 0.340", "Si 1.623 1.700 -1.018", "O -0.095 -1.599 0.912", "O 2.341 -1.307 1.394", "H -1.976 -2.280 -0.866", "H -2.811 -1.652 0.399", "H -1.328 1.806 0.966", "H -2.684 0.869 0.631", "H 0.804 1.350 1.155", "H 0.529 2.431 -1.689", "H 2.598 2.662 -0.454", "H 2.305 0.769 -1.937", "H 2.870 -1.821 0.766", "H 0.937 -1.567 1.152", "H 1.679 0.032 0.688", "H -2.886 -0.928 -1.079"], "saddle 3": ["N 0.853 -1.130 1.406", "Si 0.738 -0.009 0.126", "N 2.579 0.584 0.481", "F 0.268 1.539 0.484", "N -1.171 -0.452 -0.149", "Si -2.421 0.533 0.673", "O 1.112 -0.234 -1.444", "O -0.906 -0.443 -2.852", "H 0.109 -1.764 1.680", "H 1.706 -1.306 1.928", "H 2.832 1.356 -0.143", "H 2.728 0.918 1.438", "H -1.295 -0.398 -1.209", "H -2.049 0.705 2.091", "H -2.517 1.825 -0.033", "H -3.707 -0.196 0.576", "H 0.278 -0.320 -2.131", "H 3.267 -0.158 0.313", "H -1.316 -1.448 0.058", "H -1.087 0.400 -3.294"], "intermediate 3": ["N -1.539 0.125 -0.784", "Si -0.041 0.813 -0.302", "N -1.018 2.187 0.744", "F 0.498 2.060 -1.255", "N 0.923 -0.433 -1.583", "Si 1.427 -1.950 -0.760", "O 0.903 0.382 0.902", "O -0.162 -0.697 3.016", "H 0.392 -0.610 -2.444", "H -2.422 0.356 -0.337", "H -1.523 1.775 1.535", "H -1.697 2.733 0.205", "H 1.757 0.078 -1.895", "H 2.692 -1.717 -0.041", "H 1.656 -2.959 -1.826", "H 0.337 -2.422 0.113", "H 0.242 -0.285 2.181", "H -0.353 2.853 1.145", "H -0.450 -1.579 2.741", "H -1.623 -0.712 -1.353"], "saddle 4": ["N 1.221 2.600 0.479", "Si 0.338 0.988 -0.006", "N -1.204 1.463 0.517", "F 1.170 0.106 1.096", "N -0.858 -1.330 -0.261", "Si -0.948 -2.284 1.194", "O 0.794 0.785 -1.491", "O 1.381 -1.569 -2.464", "H 1.102 2.869 1.463", "H 2.232 2.519 0.319", "H -1.365 2.324 1.034", "H -2.027 0.873 0.480", "H -0.236 -1.702 -0.985", "H -1.489 -1.445 2.291", "H -1.827 -3.480 1.069", "H 0.420 -2.744 1.524", "H -1.751 -1.112 -0.707", "H 0.981 -1.612 -3.345", "H 1.161 -0.645 -2.120", "H 0.905 3.396 -0.087"], "the products' complex": ["N 1.147 -0.067 -1.895", "Si 0.212 -1.044 -0.837", "N 1.848 -2.097 -0.416", "F -1.227 -0.194 -1.223", "N -1.711 1.216 1.717", "Si -0.929 2.737 1.392", "O -0.430 -2.519 -1.345", "O 0.113 -0.742 0.800", "H 0.744 0.733 -2.374", "H 2.155 -0.118 -2.004", "H 2.256 -2.549 -1.240", "H 1.637 -2.841 0.254", "H -1.882 1.002 2.701", "H -1.724 3.939 1.766", "H -0.646 2.803 -0.061", "H 0.338 2.762 2.162", "H -1.334 -2.441 -1.682", "H 2.583 -1.523 0.007", "H -0.578 -0.090 1.082", "H -2.572 1.032 1.197"], "saddle 5": ["N 0.904 -0.628 1.502", "Si 0.569 0.493 0.259", "N 2.413 1.200 0.447", "F 0.056 2.012 0.657", "N -1.262 -0.054 0.054", "Si -1.749 -1.762 0.100", "O 0.895 0.297 -1.350", "O -1.490 0.457 -2.415", "H 1.802 -0.697 1.973", "H 0.197 -1.177 1.981", "H 3.128 0.502 0.218", "H 2.562 1.984 -0.195", "H -1.864 0.505 0.669", "H -0.852 -2.507 -0.808", "H -1.644 -2.293 1.479", "H -3.153 -1.867 -0.359", "H 0.067 0.337 -1.928", "H 2.625 1.545 1.388", "H -1.502 0.275 -1.050", "H -1.701 1.379 -2.623"]}, "run_times": ["search by a learned potential (OrbMol-v2) plus a model of solvation, 2 runs (14 to 20 atoms): 185 to 1,677 s each on 16 vCPUs (AMD EPYC).", "convergence of saddles, with the descents to their ends, by B3LYP-D4 in C-PCM water, in PySCF, 10 runs (20 atoms): 100 to 653 s each on 8 vCPUs (AMD EPYC, Intel Xeon).", "relaxation of the lowest candidates by B3LYP-D4 in C-PCM water, in PySCF, 5 runs (20 atoms): 72 to 276 s each on 8 vCPUs (AMD EPYC, Intel Xeon).", "vibrations by B3LYP-D4 in C-PCM water, in PySCF, 11 runs (14 to 20 atoms): 147 to 410 s each on 16 vCPUs (AMD EPYC, Intel Xeon).", "def2-TZVPD single points in PySCF, in four functionals in SMD water, and in ωB97M-V also in C-PCM and a vacuum, 19 runs (3 to 20 atoms): 18 to 473 s each on 4 vCPUs (AMD EPYC, Intel Xeon).", "relaxation of the lowest candidates by B3LYP-D4 in C-PCM water, in PySCF, 5 runs (3 to 14 atoms): 16 to 169 s each on 4 vCPUs (AMD EPYC).", "search by a learned potential (OrbMol-v2) plus a model of solvation, 4 runs (3 to 10 atoms): 10 to 41 s each on 4 vCPUs (AMD EPYC).", "vibrations by B3LYP-D4 in C-PCM water, in PySCF, 4 runs (3 to 10 atoms): 7 to 106 s each on 4 vCPUs (AMD EPYC)."]}